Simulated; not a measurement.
{"formula": "LaBi", "space_group": "Fm-3m", "property": "surface energy and work function", "of": {"face": "(1 1 1)", "termination": "half a plane of Bi, with La at 1.91 Å beneath it as cut"}, "method": {"name": "r²SCAN+rVV10 on a slab", "program": "dft", "known_error": "In our r²SCAN tests, work functions were 0.2 eV too low on average and up to 0.7 (37 faces of 16 crystals), and five elements' mean surface energies within 21% of measurement; compounds' are untested."}, "notes": ["The surface stress is rough: in our test on one face of a metal, it went from 0.8 to 1.9 N/m with the mesh and the thickness.", "The cut leaves half of one plane on each side, and a face that ends in a whole plane can have very different values.", "The cut breaks 15.8 La–Bi (3.31 Å) bonds per nm², for the two new faces together.", "The slab is bare and stoichiometric. A learned potential (PET-OMat) chose its cut and starting positions, from which r²SCAN+rVV10 relaxed it. A reconstruction may have been missed, and no other thickness was tried.", "The values leave out spin–orbit coupling."], "values": {"surface_energy_J_per_m2": 1.37, "work_function_eV": 4.66, "tensile_surface_stress_averaged_over_directions_N_per_m": -0.2, "outer_atoms_move_out_from_slab_middle_A": {"Bi": -0.16}}, "structure": {"cell": {"a": 6.626}, "sites": [["La", "4a", 0, 0, 0], ["Bi", "4b", 0.5, 0.5, 0.5]], "relaxed_in": "r²SCAN+rVV10", "starting_structure": "a calculated one from the Materials Project", "slab": {"atoms": 16, "thickness_A": 15.3, "surface_cell": {"a": 4.68, "b": 8.11, "gamma": 90.0}}}, "ground_state": {"method": "r²SCAN+rVV10", "program": "dft", "energy_above_hull_meV_per_atom": 0, "magnetic_order": "none"}, "notes_on_the_results": {"notes": ["Another cut of this face gives 1.33 J/m².", "The remaining notes are on the crystal's structure and ground state.", "Spin–orbit coupling takes the ground state's density of states at the Fermi level from 0.08 to 0.16 per eV per atom."]}, "run_times": {"this_property": ["The learned potential PET-OMat, first guess at the structure, which DFT may not use (2 atoms): 8 s on 4 vCPUs (AMD EPYC).", "The learned potential PET-OMat, screening and relaxations of candidate slabs, 3 runs (at most 112 atoms): from 23 s to 34 s (both of those: 1 face) on 16 vCPUs, summing to 85 s.", "r²SCAN+rVV10 relaxation in a fixed cell, 5 runs (cell with vacuum): from 12 s (10 atoms, 64 k-points, 4 steps) to 51 s (28 atoms, 24 k-points, 4 steps) on 16 vCPUs (AMD EPYC), summing to 2.4 min.", "r²SCAN+rVV10 single point, 5 runs: from 33 s (2 atoms, 2,880 k-points) to 79 s (4 atoms, 1,512 k-points) on 4 vCPUs (AMD EPYC), summing to 4.1 min.", "r²SCAN+rVV10 single point, 4 runs (cell with vacuum): from 21 s (14 atoms, 108 k-points) to 58 s (28 atoms, 54 k-points) on 16 vCPUs (AMD EPYC), summing to 2.2 min.", "r²SCAN+rVV10 single point with band energies, 2 runs (cell with vacuum): 41 s (16 atoms, 84 k-points, bands at 22 k-points) and 78 s (28 atoms, 54 k-points, bands at 14 k-points) on 16 vCPUs (AMD EPYC).", "Together these used 2.4 vCPU-hours.", "These runs were for 5 cuts of its faces together."]}}